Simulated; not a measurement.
{"formula": "Zn2FeSbO6", "space_group": "R3", "property": "Bader charges", "method": {"name": "r²SCAN+U (U = 2.5 eV on Fe), with Bader's analysis of the density", "program": "our DFT code", "known_error": "In our tests on over 100 crystals, our DFT code's and VASP's mean charges of an element differed by 0.01 e in the median, and by about 0.3 e at most, in perchlorates, where our DFT code's match a calculation with all the electrons."}, "notes": ["A Bader charge is not an oxidation state: in a salt it's usually smaller, and in an alloy it also counts how the atoms share the space.", "Our own script averages the atoms' charges, and gives any maximum of the density on a bond between two like atoms of a non-metal or metalloid to those atoms.", "The values leave out spin–orbit coupling.", "The remaining notes are on the crystal's structure and ground state.", "In our tests on oxides, the gap in r²SCAN with a U missed measured ones by 0.5 eV on average, and was about as often too wide as too narrow.", "r²SCAN+U can choose the wrong magnetic order, or give one to a crystal that really has none."], "values": {"mean_charges_e": {"Zn": 1.36, "Fe": 1.98, "Sb": 3.05, "O": -1.29}, "mean_basin_volumes_Å3": {"Zn": 9.2, "Fe": 7.7, "Sb": 8.9, "O": 11.9}}, "structure": {"cell": {"a": 5.177, "c": 13.759}, "sites": [["Zn", "3a", 0, 0, 0], ["Zn", "3a", 0, 0, 0.4954], ["Fe", "3a", 0, 0, 0.2184], ["Sb", "3a", 0, 0, 0.7135], ["O", "9b", 0.0396, 0.3468, 0.7857], ["O", "9b", 0.0425, 0.6872, 0.2874]], "relaxed_in": "r²SCAN+U (U = 2.5 eV on Fe)", "starting_structure": "a calculated one from the Alexandria database"}, "ground_state": {"method": "r²SCAN+U", "program": "our DFT code", "energy_above_hull_meV_per_atom": 21, "magnetic_order": "antiferromagnetic"}, "run_times": {"this_property": ["Our DFT code, r²SCAN+U single point with Bader charges (20 atoms, 216 k-points, spin-polarised): 1.7 min on 16 vCPUs (AMD EPYC)."]}}